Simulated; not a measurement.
{"formula": "TbAgAs2", "space_group": "Pnma", "property": "surface energy and work function", "of": {"face": "(1 0 0)", "termination": "half a plane of As, with Tb at 2.38 Å beneath it as cut"}, "method": {"name": "r²SCAN on a slab", "program": "our DFT code", "known_error": "In our r²SCAN tests, work functions were 0.2 eV too low on average and up to 0.7 (37 faces of 16 crystals), and five elements' mean surface energies within 21% of measurement; compounds' are untested."}, "notes": ["The surface stress is rough: in our test on one face of a metal, it went from 0.8 to 1.9 N/m with the mesh and the thickness.", "The cut leaves half of one plane on each side, and a face that ends in a whole plane can have very different values.", "The slab is bare and stoichiometric. A learned potential (PET-OMat) chose its cut and starting positions, from which r²SCAN relaxed it. A reconstruction may have been missed, and no other thickness was tried.", "The remaining notes are on the crystal's structure and ground state.", "Tb is calculated as trivalent, with its 4f electrons held in the core, so their moment and levels are left out. Its PAW file is pslibrary's, regenerated with an added f projector that was set by agreement with VASP."], "structure": {"cell": {"a": 21.023, "b": 3.956, "c": 3.975}, "sites": [["Tb", "4c", 0.1134, 0.25, 0.2326], ["Ag", "4c", 0.2499, 0.25, 0.7311], ["As", "4c", 0.0014, 0.25, 0.7077], ["As", "4c", 0.3425, 0.25, 0.232]], "relaxed_in": "r²SCAN", "starting_structure": "a calculated one from the Materials Project", "slab": {"atoms": 32, "thickness_A": 21.0, "surface_cell": {"a": 3.96, "b": 7.95, "gamma": 90.0}}}, "values": {"surface_energy_J_per_m2": 1.0, "work_function_eV": 5.08, "tensile_surface_stress_averaged_over_directions_N_per_m": -0.3, "outer_atoms_move_out_from_slab_middle_A": {"As": {"least": -0.3, "greatest": 0.03}}}, "ground_state": {"method": "r²SCAN", "program": "our DFT code", "energy_above_hull_meV_per_atom": 29, "magnetic_order_without_4f_moments": "none"}, "notes_on_the_results": {"notes": ["The cut breaks 25.4 Tb–As (3.02 to 3.15 Å) bonds per nm², besides 12.7 As–As (3.05 Å) contacts, for the two new faces together.", "Another cut of this face gives 1.37 J/m², as the mean of its two sides."]}, "run_times": {"this_property": ["The learned potential PET-OMat, first guess at the structure, which DFT may not use (16 atoms): 8 s on 4 vCPUs (Intel Xeon).", "The learned potential PET-OMat, screening and relaxations of candidate slabs, 3 runs (at most 112 atoms): from 41 s (1 face) to 5.9 min (15 faces) on 16 vCPUs (AMD EPYC), summing to 7.5 min.", "Our DFT code, r²SCAN relaxation in a fixed cell, 5 runs (cell with vacuum): from 39 s (16 atoms, 100 k-points, 5 steps) to 4.5 min (80 atoms, 14 k-points, 6 steps) on 16 vCPUs, summing to 11 min.", "Our DFT code, r²SCAN single point, 9 runs: from 33 s (16 atoms, 714 k-points) to 4.4 min (80 atoms, 30 k-points, cell with vacuum) on 16 vCPUs, summing to 15 min.", "Together these used 8.8 vCPU-hours.", "These runs were for 5 cuts of its faces together."]}}